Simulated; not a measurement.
{"formula": "AgMnTaS4", "space_group": "Imma", "property": "magnetic moments under pressure", "method": {"name": "r²SCAN, from cells of slightly less and more volume with the shape and atoms relaxed, at 0 K", "program": "dft", "known_error": "In our tests of r²SCAN on three strongly magnetic metals, the net moment's fall with pressure was within 12% of the measured one in two of them, but three times too small in YFe₂, and in 29 crystals whose d ln m/d ln V was 1 or more, another meta-GGA found no magnetic order in half, and typically differed by a factor of two in the rest."}, "notes": ["The values leave out spin–orbit coupling.", "The remaining notes are on the crystal's structure and ground state.", "Without a U, r²SCAN can turn an insulating sulfide or selenide with moments into a metal, as r²SCAN did GaV₄S₈ in our tests, though most such metals had no gap in HSE06 either.", "r²SCAN can give a metal moments that are too large, or that the real one lacks, and can choose the wrong order."], "values": {"log_moment_slope_with_log_volume": 0.28, "hydrostatic_bulk_modulus_GPa": 69.7}, "structure": {"cell": {"a": 7.147, "b": 7.343, "c": 10.931}, "sites": [["Ag", "4e", 0, 0.25, 0.612], ["Mn", "4a", 0, 0, 0], ["Ta", "4c", 0.25, 0.25, 0.25], ["S", "8h", 0, 0.0181, 0.248], ["S", "8i", 0.2283, 0.25, 0.0261]], "relaxed_in": "r²SCAN", "starting_structure": "a calculated one from the Alexandria database"}, "ground_state": {"method": "r²SCAN", "program": "dft", "energy_above_hull_meV_per_atom": 27, "magnetic_order": "antiferromagnetic"}, "notes_on_the_results": {"notes": ["With 2% less and more volume (steps of 0.02 in ln V), and the shape and atoms relaxed, in the same magnetic order, the pressure changes by +1.45 and −1.34 GPa, which is a bulk modulus of 69.7 GPa. Each 1% of volume changes a by 0.28%, b by 0.34% and c by 0.38%.", "The integral of the spin density's size, which is 0.68 μB per atom, changes by −0.61% when squeezed and by +0.50% when stretched, so d ln m/d ln V is 0.28."]}, "run_times": {"this_property": ["r²SCAN relaxation in a fixed cell, 8 runs (14 atoms, 300 k-points, spin-polarised): from 31 s to 73 s (both of those: 2 steps) on 16 vCPUs, summing to 6.7 min."]}}